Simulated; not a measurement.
{"formula": "Nb3SBr7", "space_group": "P3m1", "property": "point defect", "of": {"defect": "Te on Br's site", "site": ["Br", "3d", 0.8308, 0.1692, 0.7324]}, "method": {"name": "r²SCAN+rVV10 supercell at one k-point, searched from several starting structures in PBEsol, corrected for its size, and set against HSE06's band edges", "program": "VASP 6.6.1, with our DFT code for the band edges and the permittivity, our DFT code for the search for higher spins, and pydefect 0.10.1 for the correction", "known_error": "Twenty-four acceptors' levels were 0.26 eV from measured ones on average, and mostly too deep; formation energies were 0.5 eV off for Schottky and Frenkel pairs, nearly all in halides, and a like calculation of neutral oxygen vacancies was 0.8 eV off."}, "notes": ["Br₂ is taken as no richer than at 1000 K and 1 bar, and all else is at 0 K.", "Only the nearest neighbours are listed, so longer bonds may be left out."], "caution": "Some of these results are doubtful; see the notes after them.", "structure": {"cell": {"a": 7.114, "c": 6.32}, "sites": [["Nb", "3d", 0.1347, 0.8653, 0], ["S", "1a", 0, 0, 0.2729], ["Br", "1b", "1/3", "2/3", 0.7775], ["Br", "3d", 0.5017, 0.4983, 0.2283], ["Br", "3d", 0.8308, 0.1692, 0.7324]], "relaxed_in": "r²SCAN+rVV10", "starting_structure": "a calculated one from the Materials Project"}, "values": {"host_band_gap_eV": 1.6, "stable_charges": null, "transition_levels": [{"charges": "+1/0", "above_valence_band_eV": null, "below_conduction_band_eV": null}, {"charges": "0/-1", "above_valence_band_eV": 1.0, "below_conduction_band_eV": 0.6}], "formation_energy_with_fermi_level_at_valence_band_top_eV": {"+1": null, "0": 0.64, "-1": 1.64}, "formation_energy_with_fermi_level_in_mid_gap_eV": 0.64, "growth_for_these_energies": {"favours_the_defect": "most", "chemical_potentials_from_elements_at_0_K_eV": {"Te": -0.14, "Br": -1.1}, "in_equilibrium_with": ["solid Nb₂S₃ from our own calculations", "solid NbTe₂ from the Materials Project", "solid NbTe₄ from the Materials Project"]}, "unpaired_electrons": {"+1": null, "0": 1, "-1": 0}, "capture_of_a_carrier": {"charge_before": -1, "captures": "hole", "zero_phonon_line_eV": 1.0, "relaxation_energy_eV": 0.19, "mean_phonon_energy_meV": 32, "huang_rhys_factor": null, "classical_barrier_to_nonradiative_capture_eV": null, "emission_peak_if_radiative_eV": 0.81, "emission_width_at_300_K_eV": 0.25}}, "ground_state": {"method": "r²SCAN+rVV10", "program": "our DFT code", "energy_above_hull_meV_per_atom": 0, "magnetic_order": "none"}, "notes_on_the_results": {"notes": ["Charges from +1 to −1 were calculated, in a supercell of 55 atoms whose images lie 9.5 Å apart. There, at one mean-value k-point, away from Γ, VASP relaxed ten defect structures with PBEsol, and then, with r²SCAN+rVV10, the best at each charge that the defect held. A relaxation stops, often at its first step in the second functional, once it is predicted to gain under 4 meV more in the first or 8 meV in the second, and that gain is counted. One that runs out of steps may have up to 50 meV left. The size correction (after Kumagai and Oba) uses a static permittivity of 5.2 to 9.4 by axis. Of three sites it is on the one that is lowest at a charge of −1, by 0.22 and 0.31 eV in PBEsol. Its other charges were started only there, and on another site its levels may differ.", "Aligned by the mean electrostatic potential, HSE06's valence-band top lies 0.35 eV below r²SCAN+rVV10's, and its conduction-band bottom 0.31 eV above r²SCAN+rVV10's, whose gap is 0.94 eV with the supercell's settings. Unless it is said below, a deep level stays put while those edges move, so its depth changes by that edge's shift.", "At a charge of −1, it has 2 Nb at 2.64 Å, where Br had 2 Nb at 2.55 Å. At a charge of 0, with one unpaired electron and 78% of the atoms' spin on two Nb, it has 2 Nb at 2.65 Å, where Br had 2 Nb at 2.55 Å. At a charge of +1, it has 2 Nb at 2.65 Å, where Br had 2 Nb at 2.55 Å.", "Where a closed shell's last filled and first empty orbitals lay close in energy and were at least partly localised, our DFT code relaxed it in r²SCAN+rVV10 both without spin and as a triplet. For the charge of +1, where they lay 0.13 eV apart, the triplet puts a hole into the valence band, and so isn't counted as a state of the defect; its total energy is 0.10 eV lower than the closed shell's. With the true, wider gap the defect might hold such a triplet, so the spin at +1 is unsure in r²SCAN+rVV10. No state with opposed spins and no net moment was sought.", "At a charge of −1 the defect can capture a hole from the valence-band top, which frees 1.00 eV. The atoms then move, by 1.7 amu^½ Å in mass-weighted distance, and give 0.19 eV to phonons, so the emission peaks at 0.81 eV. Of that relaxation, 0.05 eV is the correction for the cell's size, mostly for the ions' polarisation beyond it. The motion and its forces are only those within the cell. By the forces that set off that motion, the phonons' mean energy is 32 meV. That makes the band 0.18 eV wide at half its height in the cold, and 0.25 eV at 300 K. The classical barrier to capture and the Huang–Rhys factor are too sensitive to the small forces that were left on the initial structure to be given. Any error in HSE06's gap passes into these energies. Stiff modes rule the phonons' mean energy, so a Huang–Rhys factor made from it would be a lower bound. In our tests in GaN, this method's emission peaks were 0.15 to 0.9 eV too low.", "This method gives each carrier all of its band edge's move from r²SCAN to HSE06, or none of it, though a carrier may really take a part. Carriers that several atoms near the defect share are given none, which may leave the calculated state too low at a charge of +1 and 0. So the energy at a charge of +1 turns on that, and isn't settled. That leaves the list of stable charges and the level (+1/0) unsettled.", "These numbers aren't settled, and are only for information. The charges that came out stable are +1, 0 and −1. With the Fermi level at the valence-band top, the formation energy came out at 0.49 eV at a charge of +1. Counted from the valence-band top, the runs put the level (+1/0) at 0.15 eV.", "The remaining notes are on the crystal's structure and ground state.", "At its size, the gap in r²SCAN+rVV10 is typically 20 to 40% too narrow, by our tests, and can be under half the real one."]}, "run_times": {"this_property": ["Our DFT code, r²SCAN single point, 2 runs (11 atoms): 9 s (48 k-points) and 15 s (162 k-points) on 4 vCPUs (AMD EPYC).", "Our DFT code, r²SCAN single point with band energies (11 atoms, 5×5×5 k-mesh, bands at 75 k-points): 10 s on 16 vCPUs (AMD EPYC).", "Our DFT code, r²SCAN single point with band energies (11 atoms, 5×5×5 k-mesh, bands at 29 k-points): 16 s on 4 vCPUs (AMD EPYC).", "Our DFT code, HSE06 single point with band energies (11 atoms, 80 k-points, bands at 1 k-point): 41 s on 16 vCPUs (AMD EPYC).", "Our DFT code, r²SCAN single point with band energies (11 atoms, 80 k-points, bands at 4 k-points): 9 s on 4 vCPUs (AMD EPYC).", "Our DFT code, r²SCAN DFPT Γ-point phonons, permittivity and Born charges with their ground state (11 atoms, 5×5×5 k-mesh, further k-points of its own for the field's response): 40 s on 16 vCPUs (AMD EPYC).", "pydefect, finite-size charge corrections, 12 runs: 2 to 3 s each on 4 vCPUs (AMD EPYC), summing to 29 s.", "Our DFT code, r²SCAN+rVV10 relaxation of a supercell's atoms, to compare its spins, 2 runs (55 atoms, 1 k-point): 2.4 min (3 steps) and 4.9 min (spin-polarised, 9 steps) on 4 vCPUs (Intel Xeon).", "Its runs, timed or not, include those on the perfect crystal, and any on an element, but not those behind its hull of competing phases."]}}